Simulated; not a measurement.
{"property": "formation energy and charge levels of a defect in a 2D semiconductor or insulator", "host": "monolayer WSSe (Janus 2H)", "formula": "WSSe", "defect": "an adatom of Pt on the Se face", "symbol": "Pt_ad", "series": ["Adatoms on the Se face, in monolayer WSSe, with what is put in changing", "Monolayers with Pt as an adatom, with the host changing"], "method": "Plane-wave PAW DFT in our DFT code, on a free-standing monolayer that repeats only in its plane, with no symmetry and no vibrations. r²SCAN+rVV10 made 98 rough relaxations in a cell of 48 sites at one k-point, from different sites, remade bonds, random moves and net spins, and from the lowest neutral shapes among 120 relaxations in a learned potential. The search had no starts from the learned potential PET-MAD. In 3,051 other cases its starts gave a neutral form over 0.1 eV (4% of a typical gap) below the other first starts' in 1.0%, and such a form of another defect in 2.4%. That test covered only neutral states. r²SCAN+rVV10 relaxed the lowest few at each charge in the main cell of 108 sites at Γ, and HSE06, which has no dispersion here, relaxed the lowest few of those, and each charge's shape at the next. r²SCAN+rVV10 also tried HSE06's lowest. rev-vdW-DF2 relaxed only r²SCAN+rVV10's lowest, or failing that HSE06's. Each of these three functionals has its own lattice, which is held. Forces were brought under 0.025 eV/Å. The charges from −2 to +2 were tried. The screened hybrid is a single point on HSE06's structure. It is r²SCAN with a share of exact exchange that follows the sheet's calculated screening, from 7% at short range to 100% at long range. Spin–orbit coupling is only in the values that name it, which are single points with any moment along the normal. Each listed charge's lowest state in the main cell was tested by our DFT code's search for lower electronic states. A charged cell is corrected to a lone defect by our own form of the dielectric-slab correction (after Komsa and others, Phys. Rev. X 4, 031044), with r²SCAN+rVV10's static polarisabilities and the far atoms' potentials.", "lab_check_and_known_error": "This kind missed its lab check for levels, sites and ionisation energies, and passed it for the type of doping. The levels were measured by tunnelling in Mo and W dichalcogenides on substrates, while these sheets are free, and are themselves uncertain by 0.1 to 0.35 eV. With spin–orbit shifts added, HSE06's one-electron levels missed 21 measured depths by 0.30 eV on average (14% of the gap, against a mark of 10%), mostly by being shallower, and ordered 87% of clearly different pairs rightly. Its charge transition levels missed 12 by 0.29 eV (15%), the screened hybrid's by 0.27 (14%), and both ordered only 55% rightly. HSE06 had the measured type of doping in 24 of 26 cases, and the site, shape or spin in 10 of 14, some of them measured on thicker crystals, and two hosts' ionisation energies missed by 3% on average. Before doubtful measurements were set aside those were 25 of 29, 10 of 15 and, for three hosts, 6%. No formation energy was checked against a measurement. In r²SCAN+rVV10, and mostly in Mo and W dichalcogenides, a cell about twice as large moved formation energies and levels by 0.02 eV on average (under 1% of the mean energy or gap), though a shallow carrier's can move by 0.2. In that functional VASP repeated 49 formation energies to 0.02 eV on average (0.7% of their mean size), and 99 levels to under 0.01 eV (0.3% of the gap). In 59 cases from across this kind, a search with three times the starts found an HSE06 state that was over 0.1 eV lower (4% of a typical gap) at 10 of 195 charges, by up to 0.85 eV, though at none in a Mo or W dichalcogenide.", "definitions": "A defect counts as named while its guests stay near their sites and no other atom leaves its own by most of a bond. Other defects of the same atoms, such as swaps, weren't searched in full. Charge transition levels are thermodynamic, between the lowest shapes and spins found at each charge, and include the weakly screened energy of charging a sheet in vacuum. Of the band gaps, only the screened hybrid's and G₀W₀'s have that energy too, so a level just beyond another method's edge (a negative depth) can be inside a free sheet's gap. The screened hybrid's depths can be a few tenths of an eV too large, as its gap is mostly wider than G₀W₀'s and lacks spin–orbit coupling. A substrate or a dielectric would narrow the gap, and make donors and acceptors shallower. A carrier spreads over the cell if its mean weight on the outer half of the atoms is over 60% of that on all. A charge that is only such a carrier isn't counted, and a method that doesn't hold a charge has no value for its levels. A defect that is positive at mid-gap acts as a donor, and one that is negative as an acceptor, while a neutral one may still be a deep trap. There two charges are given where a level lies within 0.1 eV, and a neutral defect's spread carrier counts as given up. The screening length is 2π times the in-plane polarisability. One-electron levels are Kohn–Sham eigenvalues above that method's valence band, aligned by the far atoms with no charge correction. They're among the ten bands on either side of the last filled one, less those that spread over the cell. Without spin or spin–orbit coupling each holds two electrons. HSE06's solid reservoirs have r²SCAN+rVV10's cells, which are scaled to its own minimum unless they hold layers, chains or molecules. In a limit that is rich in one of the host's elements, the monolayer sets the other's, and no further compound is considered. A method in which the monolayer is unstable against its elements has no such limits. Heights count from the bent sheet, and nearest atoms are in Å from the defect's middle, with z along the normal. Moments are Hirshfeld's. A small v is a vacancy.", "notes": ["HSE06 suits metals poorly, so its formation energies that rest on metallic Pt are less sure, though the levels don't rest on that. In HSE06, r²SCAN+rVV10 and rev-vdW-DF2 that metal has a cohesion of about 4.9, 6.1 and 5.9 eV an atom.", "In HSE06 the level to the charge +2 lies well inside the valence band, and isn't listed.", "In HSE06 the level to the charge -2 lies well inside the conduction band, and isn't listed.", "In the screened hybrid the charge +1 is stable over less than 0.15 eV, which is within the method's error."], "host_values": {"vacuum": "Energies count from the mean of the two faces' vacuum levels. In HSE06 that of the S face, at positive z, lies 0.74 eV above the Se face's.", "lattice_constants_Å": {"HSE06": [3.222], "r²SCAN+rVV10": [3.234], "rev-vdW-DF2": [3.238]}, "bonds_in_HSE06_Å": {"W–S": [2.41], "W–Se": [2.52]}, "band_gap_eV": {"HSE06": 2.24, "screened hybrid": 2.76, "r²SCAN+rVV10": 1.85, "rev-vdW-DF2": 1.74, "r²SCAN+rVV10 with spin–orbit coupling": 1.58, "G₀W₀ from r²SCAN, on HSE06's structure": 2.54}, "valence_band_from_the_vacuum_eV": {"HSE06": -5.82, "screened hybrid": -6.12, "r²SCAN+rVV10": -5.67, "rev-vdW-DF2": -5.64, "r²SCAN+rVV10 with spin–orbit coupling": -5.43}, "static_screening_length_in_r²SCAN+rVV10_Å": 41.2, "formation_energy_eV_per_formula_unit": {"HSE06": -2.31, "r²SCAN+rVV10": -2.05, "rev-vdW-DF2": -1.95}}, "formation_energy_when_neutral_eV": {"from fcc Pt": {"HSE06": 3.1, "r²SCAN+rVV10": 3.6, "rev-vdW-DF2": 3.39}}, "energy_released_as_the_free_neutral_atom_joins_the_sheet_eV": {"HSE06": 1.76, "r²SCAN+rVV10": 2.51, "rev-vdW-DF2": 2.51}, "charge_with_the_Fermi_level_at_mid_gap": {"HSE06": "0", "screened hybrid": "0", "r²SCAN+rVV10": "0", "rev-vdW-DF2": "0"}, "charges_stable_within_the_gap": {"HSE06": [0], "screened hybrid": [1, 0, -1]}, "charge_transition_levels": [{"transition": "(+1/0)", "from_the_vacuum_eV": {"HSE06": -6.09, "screened hybrid": -6.08, "r²SCAN+rVV10": -5.97}, "above_the_valence_band_eV": {"HSE06": -0.27, "screened hybrid": 0.04, "r²SCAN+rVV10": -0.3}, "below_the_conduction_band_eV": {"HSE06": 2.51, "screened hybrid": 2.73, "r²SCAN+rVV10": 2.15}}, {"transition": "(0/-1)", "from_the_vacuum_eV": {"HSE06": -3.56, "screened hybrid": -3.74, "r²SCAN+rVV10": -3.81, "rev-vdW-DF2": -3.95, "r²SCAN+rVV10 with spin–orbit coupling": -3.83}, "above_the_valence_band_eV": {"HSE06": 2.25, "screened hybrid": 2.38, "r²SCAN+rVV10": 1.86, "rev-vdW-DF2": 1.69, "r²SCAN+rVV10 with spin–orbit coupling": 1.6}, "below_the_conduction_band_eV": {"HSE06": -0.01, "screened hybrid": 0.38, "r²SCAN+rVV10": -0.01, "rev-vdW-DF2": 0.05, "r²SCAN+rVV10 with spin–orbit coupling": -0.02}}], "agreement_of_the_methods": "HSE06, r²SCAN+rVV10 and rev-vdW-DF2 agree on the sign of the formation energy from the elements, and span 0.50 eV, or 14% of the largest. HSE06, screened hybrid, r²SCAN+rVV10 and rev-vdW-DF2 agree on its charge at mid-gap. From the vacuum, the 3 functionals' (+1/0) levels span 0.12 eV, or 5% of HSE06's gap. From the vacuum, the 4 functionals' (0/-1) levels span 0.39 eV, or 17% of HSE06's gap.", "states": [{"charge": 1, "method": "HSE06", "net_spin_μB": 1, "structure": "One Pt lies 1.27 Å beyond the sheet's outer plane of atoms, in line with a site of W along the normal, with 3 Se at 2.40 Å and 1 W at 2.85 Å.", "largest_moments_μB": ["Pt 0.19", "W 0.08", "W 0.07", "W 0.07", "W 0.07", "W 0.07", "W 0.06"], "Bader_charges_e": ["Pt -0.10"], "one_electron_levels_in_the_gap_eV": {"HSE06": ["1.84: up, empty, 42% on Pt, 32% on W, 18% on Se, 8% on S", "0.21: down, empty, 48% on W, 19% on Se, 18% on S, 15% on Pt", "1.99: down, empty, 41% on Pt, 32% on W, 19% on Se, 8% on S"]}, "charge_correction_eV": 0.8, "nearest_atoms": ["Pt 0.00 0.00 -2.95", "Se 1.77 -1.03 -1.70", "Se -0.01 2.05 -1.71", "Se -1.78 -1.02 -1.71", "W 0.00 0.00 -0.10"]}, {"charge": 0, "method": "HSE06", "net_spin_μB": 0, "structure": "One Pt lies 1.26 Å beyond the sheet's outer plane of atoms, in line with a site of W along the normal, with 3 Se at 2.39 Å and 1 W at 2.85 Å.", "Bader_charges_e": ["Pt -0.19"], "one_electron_levels_in_the_gap_eV": {"HSE06": ["2.06: empty, 40% on Pt, 32% on W, 20% on Se, 9% on S"], "r²SCAN+rVV10 with spin–orbit coupling": ["1.30 (×2): empty"]}, "nearest_atoms": ["Pt 0.00 0.00 -2.96", "Se -1.78 -1.03 -1.76", "Se 1.78 -1.03 -1.75", "Se 0.00 2.06 -1.75", "W 0.00 0.00 -0.12"]}, {"charge": -1, "method": "HSE06", "net_spin_μB": 1, "structure": "One Pt lies 1.44 Å beyond the sheet's outer plane of atoms, in line with a site of W along the normal, with 3 Se at 2.42 Å and 1 W at 3.05 Å.", "largest_moments_μB": ["Pt 0.52", "W 0.16"], "Bader_charges_e": ["Pt -0.42"], "one_electron_levels_in_the_gap_eV": {"HSE06": ["0.08: up, filled, 43% on W, 24% on Pt, 17% on Se, 16% on S", "0.26 (×2): up, filled, 37% on Pt, 36% on W, 18% on Se, 9% on S", "1.65: up, filled, 43% on Pt, 31% on W, 18% on Se, 8% on S", "0.30: down, filled, 38% on W, 28% on Pt, 22% on Se, 11% on S", "0.42 (×2): down, filled, 43% on Pt, 31% on W, 18% on Se, 8% on S"], "r²SCAN+rVV10 with spin–orbit coupling": ["0.16: filled", "0.27: filled", "0.32: filled", "0.36: filled", "1.09: filled"]}, "charge_correction_eV": 0.86, "nearest_atoms": ["Pt 0.00 0.00 -3.13", "Se -1.72 -0.99 -1.75", "Se 0.00 1.99 -1.75", "Se 1.72 -0.99 -1.75", "W 0.00 0.00 -0.08"], "next_states_found": [{"higher_by_eV": {"HSE06": 0.08}, "net_spin_μB": 1, "structure": "One Pt lies 1.79 Å beyond the sheet's outer plane of atoms, in a hollow, with 3 Se at 2.54 Å."}]}], "lowest_neutral_shapes_of_the_search": [{"method": "r²SCAN+rVV10, roughly, in the small cell", "above_the_lowest_eV": 0.0, "net_spin_μB": 0, "structure": "One Pt lies 1.22 Å beyond the sheet's outer plane of atoms, in line with a site of W along the normal, with 3 Se at 2.37 Å and 1 W at 2.83 Å."}, {"method": "r²SCAN+rVV10, roughly, in the small cell", "above_the_lowest_eV": 0.28, "net_spin_μB": 0, "structure": "One Pt lies 2.12 Å beyond the sheet's outer plane of atoms, in line with a site of Se along the normal, with 1 Se at 2.20 Å."}, {"method": "r²SCAN+rVV10, roughly, in the small cell", "above_the_lowest_eV": 0.39, "net_spin_μB": 0, "structure": "One Pt lies 1.74 Å beyond the sheet's outer plane of atoms, bridging two atoms, with 2 Se at 2.38 Å."}, {"method": "r²SCAN+rVV10, roughly, in the small cell", "above_the_lowest_eV": 0.43, "net_spin_μB": 0, "structure": "One Pt lies 1.65 Å beyond the sheet's outer plane of atoms, in a hollow, with 3 Se at 2.48 Å."}], "run_times": ["r²SCAN+rVV10 single point in our DFT code (48 atoms): 16 s on 4 vCPUs (AMD EPYC).", "r²SCAN+rVV10 rough relaxations of the search, up to eight in turn, in our DFT code, 18 runs (49 atoms): 84 to 1,759 s each on 4 vCPUs (AMD EPYC 9755).", "relaxations with a learned potential, and not DFT (49 atoms): 5 s on one shared H100.", "r²SCAN+rVV10 single point in our DFT code, 6 runs (108 to 109 atoms): 44 to 282 s each on 16 vCPUs (AMD EPYC, AMD EPYC 9755, Intel Xeon 6975P-C).", "r²SCAN+rVV10 relaxation in our DFT code, 13 runs (109 atoms): 137 to 401 s each on 16 vCPUs (AMD EPYC 9755, Intel Xeon 6975P-C, Intel Xeon Platinum 8259CL).", "HSE06 single point in our DFT code (108 atoms): 14 s on one H200.", "HSE06 relaxation in our DFT code, 12 runs (109 atoms): 14 to 32 s each on one H100.", "HSE06 search for a lower electronic state in our DFT code, 6 runs (109 atoms): 39 to 97 s each on one H100.", "screened hybrid single point in our DFT code (108 atoms): 29 s on one H200.", "screened hybrid single point with a search for a lower electronic state in our DFT code, 5 runs (109 atoms): 60 to 150 s each on one H100.", "rev-vdW-DF2 single point in our DFT code (108 atoms): 26 s on 16 vCPUs (AMD EPYC).", "rev-vdW-DF2 relaxation with a search for a lower electronic state in our DFT code, 5 runs (109 atoms): 119 to 463 s each on 16 vCPUs (AMD EPYC 9755).", "r²SCAN+rVV10 search for a lower electronic state in our DFT code, 4 runs (109 atoms): 550 to 984 s each on 16 vCPUs (AMD EPYC 9755).", "r²SCAN+rVV10 spin–orbit single point in our DFT code (108 atoms): 13 s on one H200.", "r²SCAN+rVV10 spin–orbit single point with a search for a lower electronic state in our DFT code, 4 runs (109 atoms): 24 to 49 s each on one H100."]}